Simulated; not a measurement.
{"formula": "CsFeO4", "space_group": "Pnma", "property": "Bader charges", "method": {"name": "r²SCAN+U (U = 2.5 eV on Fe), with Bader's analysis of the density", "program": "our DFT code", "known_error": "In our tests on over 100 crystals, our DFT code's and VASP's mean charges of an element differed by 0.01 e in the median, and by about 0.3 e at most, in perchlorates, where our DFT code's match a calculation with all the electrons."}, "notes": ["A Bader charge is not an oxidation state: in a salt it's usually smaller, and in an alloy it also counts how the atoms share the space.", "Our own script averages the atoms' charges, and gives any maximum of the density on a bond between two like atoms of a non-metal or metalloid to those atoms.", "The remaining notes are on the crystal's structure and ground state.", "In our tests on oxides, the gap in r²SCAN with a U missed measured ones by 0.5 eV on average, and was about as often too wide as too narrow.", "r²SCAN+U can choose the wrong magnetic order, or give one to a crystal that really has none."], "caution": "The crystal's structure or ground state is in some doubt; see the notes after the results.", "structure": {"cell": {"a": 10.039, "b": 5.686, "c": 7.956}, "sites": [["Cs", "4c", 0.1952, 0.25, 0.1494], ["Fe", "4c", 0.0405, 0.25, 0.7092], ["O", "4c", 0.1291, 0.25, 0.5417], ["O", "4c", 0.3842, 0.25, 0.8332], ["O", "8d", 0.075, 0.0205, 0.819]], "relaxed_in": "r²SCAN+U (U = 2.5 eV on Fe)", "starting_structure": "a guess, made by putting other elements into another crystal's structure, and relaxing or resizing it with learned potentials"}, "values": {"mean_charges_e": {"Cs": 0.94, "Fe": 1.89, "O": -0.71}, "mean_basin_volumes_Å3": {"Cs": 33.5, "Fe": 7.5, "O": 17.9}}, "ground_state": {"method": "r²SCAN+U", "program": "our DFT code", "energy_above_hull_meV_per_atom": 351, "magnetic_order": "ferromagnetic"}, "notes_on_the_results": {"notes": ["The remaining notes are on the crystal's structure and ground state.", "In its magnetic order, a distortion shifts atoms by up to 0.03 Å, which is averaged out in the structure that is given."]}, "run_times": {"this_property": ["Our DFT code, r²SCAN+U single point with Bader charges (24 atoms, 96 k-points, spin-polarised): 1.9 min on 16 vCPUs (Intel Xeon)."]}}